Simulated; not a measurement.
{"formula": "SrMg5Sn3", "space_group": "Cmcm", "property": "band gap", "method": {"name": "HSE06, without phonons or spin–orbit coupling, but for the values that name the coupling", "program": "dft", "known_error": "In our tests HSE06 closed several narrow gaps, of up to 0.3 eV, and an optical one of 0.75 eV. A zero can also be false where the real crystal has a lower symmetry."}, "structure": {"cell": {"a": 4.662, "b": 15.491, "c": 13.537}, "sites": [["Sr", "4c", 0, 0.1375, 0.25], ["Mg", "4a", 0, 0, 0], ["Mg", "8f", 0, 0.1918, 0.5615], ["Mg", "8f", 0, 0.4483, 0.1391], ["Sn", "4c", 0, 0.9018, 0.25], ["Sn", "8f", 0, 0.3756, 0.5591]], "relaxed_in": "r²SCAN", "starting_structure": "a calculated one from the Alexandria database"}, "values": {"band_gap_eV": 0.0, "band_gap_with_spin_orbit_eV": 0.0}, "ground_state": {"method": "r²SCAN", "program": "dft", "energy_above_hull_meV_per_atom": 52, "band_gap_eV": 0.0, "band_gap_with_spin_orbit_eV": 0.0, "magnetic_order": "none"}, "notes_on_the_results": {"notes": ["The valence and conduction bands overlap, by at least 0.32 eV.", "When HSE06 is made self-consistent with spin–orbit coupling, any gap is still under 0.05 eV."]}, "run_times": {"this_property": ["HSE06 single point with band energies (18 atoms, 48 k-points, bands at 3 k-points): 51 s on 32 vCPUs (Intel Xeon).", "HSE06+SOC single point with band energies (18 atoms, 48 k-points, bands at 1 k-point): 8.7 min on 16 vCPUs (Intel Xeon).", "Together these used 2.8 vCPU-hours."]}}